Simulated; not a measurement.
{"formula": "YNiCu3", "space_group": "Cmcm", "property": "orbital make-up of the electronic states", "method": {"name": "r²SCAN, with Löwdin's projections of the states", "program": "our DFT code", "known_error": "In our tests on 61 crystals, our DFT code and VASP agreed within 0.05 eV on a centre and 1 point on a share nine times in ten, but another choice of orbitals often changes a share by 10 to 60% of itself, and typically moves a centre by 0.1 eV, or by 0.3 for an early metal's d and 0.7 for a metal's p."}, "notes": ["Our DFT code projects the states on free atoms' orbitals, made orthogonal by Löwdin's method, and our own script averages over energy, so counts and shares are approximate.", "A shell's centre is the mean energy of the middle 80% of its filled states, over all its element's atoms, and its marks are the means around their 10% and 90% points. Its count includes its share of the bonds, so a formally empty shell has one too.", "Energies are from the Fermi level, and states are counted down to −12 eV, or −17 for Y 4d. A shell may have gaps between its marks, so its centre is a mean and needn't be a level. Weight in a distant band can pull a mark far out, and the centre too.", "Densities of states are of both spins, and are converged to about 5%, except beside narrow peaks and in dips. Those at the Fermi level are averaged over about 0.1 eV, so beside a steep edge they take in its tail.", "The rest of the states lies in shells that aren't named, such as most elements' outer s, or in no orbital, as between the atoms. Most metals' empty p shells aren't projected on, so their neighbours' counts and shares take in part of that weight.", "The d shell of Y is wide enough to take in part of the neighbours' states, so its weight in the filled states and at the Fermi level can be too high."], "structure": {"cell": {"a": 5.275, "b": 11.695, "c": 4.798}, "sites": [["Y", "4c", 0, 0.3933, 0.25], ["Ni", "4a", 0, 0, 0], ["Cu", "4c", 0, 0.8132, 0.25], ["Cu", "8g", 0.23, 0.1482, 0.25]], "relaxed_in": "r²SCAN", "starting_structure": "a calculated one from the Alexandria database"}, "values": {"filled_shells": {"Y 4d": {"electrons_per_atom": 2.3, "centre_eV": -2.75, "lower_mark_eV": -5.2, "upper_mark_eV": -0.4}, "Ni 3d": {"electrons_per_atom": 8.9, "centre_eV": -1.76, "lower_mark_eV": -3.7, "upper_mark_eV": -0.6}, "Cu 3d": {"electrons_per_atom": 9.7, "centre_eV": -3.24, "lower_mark_eV": -4.3, "upper_mark_eV": -2.0}}, "states_at_the_fermi_level_per_eV_per_atom": 0.56, "mean_states_per_eV_per_atom_in_ranges_from_the_fermi_level": {"−1.5 to 0 eV": 0.93, "−0.3 to 0 eV": 0.61, "0 to 0.3 eV": 0.56, "0 to 1.5 eV": 0.55}, "shares_at_the_fermi_level_percent": {"Y 4d": 29, "Ni 3d": 26, "Cu 3d": 14, "the rest": 32}, "states_at_the_fermi_level_per_eV_per_atom_of_its_element": {"Y 4d": 0.81, "Ni 3d": 0.73, "Cu 3d": 0.13}}, "ground_state": {"method": "r²SCAN", "program": "our DFT code", "energy_above_hull_meV_per_atom": 99, "magnetic_order": "none"}, "notes_on_the_results": {"notes": ["Within 1.5 eV of the Fermi level the density of states, per eV and atom and averaged over about 0.1 eV, is highest (1.57) at −1.20 eV. Within 1.5 eV of the Fermi level it is lowest (0.48) at the upper end of that range."]}, "run_times": {"this_property": ["Our DFT code, r²SCAN single point with density of states (10 atoms, 8×8×8 k-mesh, 14×14×14 k-mesh for the density of states): 77 s on 16 vCPUs (Intel Xeon)."]}}